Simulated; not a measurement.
{"formula": "V6WMo", "space_group": "P4/mmm", "property": "magnetic moments under pressure", "method": {"name": "r²SCAN, from cells of slightly less and more volume with the shape and atoms relaxed, at 0 K", "program": "dft", "known_error": "In our tests of r²SCAN on three strongly magnetic metals, the net moment's fall with pressure was within 12% of the measured one in two of them, but three times too small in YFe₂, and in 29 crystals whose d ln m/d ln V was 1 or more, another meta-GGA found no magnetic order in half, and typically differed by a factor of two in the rest."}, "notes": ["The values leave out spin–orbit coupling."], "caution": "The crystal's structure or ground state is in some doubt; see the notes after the results.", "structure": {"cell": {"a": 4.288, "c": 6.066}, "sites": [["V", "1a", 0, 0, 0], ["V", "1d", 0.5, 0.5, 0.5], ["V", "4i", 0, 0.5, 0.2489], ["W", "1b", 0, 0, 0.5], ["Mo", "1c", 0.5, 0.5, 0]], "relaxed_in": "r²SCAN", "starting_structure": "a calculated one from the Open Quantum Materials Database"}, "values": {"log_moment_slope_with_log_volume": 8.54, "hydrostatic_bulk_modulus_GPa": 183}, "ground_state": {"method": "r²SCAN", "program": "dft", "energy_above_hull_meV_per_atom": 10, "magnetic_order": "antiferromagnetic"}, "notes_on_the_results": {"notes": ["With 2% less and more volume (steps of 0.02 in ln V), and the shape and atoms relaxed, in the same magnetic order, the pressure changes by +3.78 and −3.55 GPa, which is a bulk modulus of 183 GPa. Each 1% of volume changes a by 0.33% and c by 0.34%.", "The integral of the spin density's size, which is 0.48 μB per atom, changes by −19.31% when squeezed and by +14.85% when stretched, so d ln m/d ln V is 8.54.", "The remaining notes are on the crystal's structure and ground state.", "DFT often gives a metal weak moments that the real one lacks, so this one's may not be real.", "In its magnetic order, a distortion strains the crystal by up to 1.0%, which is averaged out in the structure that is given."]}, "run_times": {"this_property": ["r²SCAN relaxation in a fixed cell, 9 runs (16 atoms, 384 k-points, spin-polarised): from 45 s (1 step) to 1.8 min (3 steps) on 16 vCPUs (AMD EPYC), summing to 13 min."]}}